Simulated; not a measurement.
{"formula": "SrCaCoF6", "space_group": "P-31c", "property": "infrared spectrum", "method": {"name": "r²SCAN+U (U = 2.3 eV on Co), from the harmonic vibrations at Γ and the Born charges, with those charges from Berry phases, and with the electronic permittivity in HSE06", "program": "dft", "known_error": "In our tests of r²SCAN on 200 measured infrared and Raman lines of 41 crystals, half of the frequencies were within 1.6% and nine in ten within 7%, soft ones worst, but no intensity was compared with a measurement; none of those tests was on a magnet."}, "notes": ["In our tests HSE06's electronic permittivity was 5% below the measured one in MnO, and 7 to 25% below PBEsol+U's in four oxides.", "By symmetry, the optical modes are 3A1g + 8Eg, seen in Raman spectra alone; 5A2u + 9Eu, seen in infrared spectra alone; and 4A1u + 5A2g, seen in neither.", "Only a few kinds of bond are examined in naming a mode's motion, so it may also stretch others.", "The lines are at their harmonic, transverse frequencies. Stability away from Γ wasn't calculated. Intensities are areas, averaged over directions and for a mole of the formula as it's written. A relative one has the largest as 100, and is null where symmetry forbids the line. Brackets give the direction of the field that is absorbed. Only the main shares of the kinetic energy are given.", "The remaining notes are on the crystal's structure and ground state.", "In our tests on five chlorides and bromides, the gap in r²SCAN with a U was up to 1.5 eV too narrow. We have tested no fluoride, whose gap may be several eV too narrow.", "r²SCAN+U can choose the wrong magnetic order, or give one to a crystal that really has none."], "caution": "The crystal's structure or ground state is in some doubt; see the notes after the results.", "structure": {"cell": {"a": 5.64, "c": 10.157}, "sites": [["Sr", "2b", 0, 0, 0], ["Ca", "2c", "1/3", "2/3", 0.25], ["Co", "2d", "2/3", "1/3", 0.25], ["F", "12i", 0.0261, 0.3641, 0.6397]], "relaxed_in": "r²SCAN+U (U = 2.3 eV on Co)", "starting_structure": "a calculated one from the Alexandria database"}, "values": {"infrared_active_lines": 14, "strongest_line_cm-1": 342, "its_intensity_km_per_mol": 1244, "total_intensity_km_per_mol": 2093, "highest_polar_longitudinal_frequency_cm-1": 486, "lines": [{"frequency_cm-1": 59, "symmetry": "A2u (∥ c)", "relative_intensity": 7, "raman_active": false, "kinetic_energy": "F 65%, Sr 23%"}, {"frequency_cm-1": 88, "symmetry": "Eu (⊥ c)", "relative_intensity": 0, "raman_active": false, "kinetic_energy": "F 87%"}, {"frequency_cm-1": 90, "symmetry": "A2g", "relative_intensity": null, "raman_active": false, "kinetic_energy": "F 56%, Co 42%", "motion": "shifts CoF₆ groups"}, {"frequency_cm-1": 90, "symmetry": "Eg", "relative_intensity": null, "raman_active": true, "kinetic_energy": "F 54%, Co 28%, Ca 18%", "motion": "shifts CoF₆ groups"}, {"frequency_cm-1": 110, "symmetry": "A2g", "relative_intensity": null, "raman_active": false, "kinetic_energy": "Ca 61%, F 30%"}, {"frequency_cm-1": 122, "symmetry": "Eu (⊥ c)", "relative_intensity": 0, "raman_active": false, "kinetic_energy": "Sr 79%, F 16%"}, {"frequency_cm-1": 123, "symmetry": "Eg", "relative_intensity": null, "raman_active": true, "kinetic_energy": "F 95%"}, {"frequency_cm-1": 141, "symmetry": "A2u (∥ c)", "relative_intensity": 0, "raman_active": false, "kinetic_energy": "Ca 39%, Co 28%, F 25%"}, {"frequency_cm-1": 150, "symmetry": "Eu (⊥ c)", "relative_intensity": 15, "raman_active": false, "kinetic_energy": "Sr 53%, F 43%"}, {"frequency_cm-1": 153, "symmetry": "A1u", "relative_intensity": null, "raman_active": false, "kinetic_energy": "Sr 91%"}, {"frequency_cm-1": 186, "symmetry": "Eu (⊥ c)", "relative_intensity": 1, "raman_active": false, "kinetic_energy": "F 63%", "motion": "bends CoF₆ groups"}, {"frequency_cm-1": 194, "symmetry": "A1u", "relative_intensity": null, "raman_active": false, "kinetic_energy": "F 99%", "motion": "bends CoF₆ groups"}, {"frequency_cm-1": 197, "symmetry": "Eg", "relative_intensity": null, "raman_active": true, "kinetic_energy": "F 84%", "motion": "bends CoF₆ groups"}, {"frequency_cm-1": 208, "symmetry": "A2g", "relative_intensity": null, "raman_active": false, "kinetic_energy": "F 69%, Co 28%", "motion": "turns CoF₆ groups"}, {"frequency_cm-1": 217, "symmetry": "A1g", "relative_intensity": null, "raman_active": true, "kinetic_energy": "F 100%", "motion": "bends CoF₆ groups"}, {"frequency_cm-1": 217, "symmetry": "A2u (∥ c)", "relative_intensity": 0, "raman_active": false, "kinetic_energy": "Sr 39%, F 28%, Co 26%"}, {"frequency_cm-1": 246, "symmetry": "Eu (⊥ c)", "relative_intensity": 0, "raman_active": false, "kinetic_energy": "F 42%, Co 33%, Ca 22%"}, {"frequency_cm-1": 248, "symmetry": "Eg", "relative_intensity": null, "raman_active": true, "kinetic_energy": "Co 36%, F 36%, Ca 28%", "motion": "bends CoF₆ groups"}, {"frequency_cm-1": 272, "symmetry": "Eu (⊥ c)", "relative_intensity": 0, "raman_active": false, "kinetic_energy": "F 79%", "motion": "stretches Co–F antisymmetrically"}, {"frequency_cm-1": 274, "symmetry": "Eg", "relative_intensity": null, "raman_active": true, "kinetic_energy": "F 93%", "motion": "stretches Co–F antisymmetrically"}, {"frequency_cm-1": 303, "symmetry": "Eg", "relative_intensity": null, "raman_active": true, "kinetic_energy": "F 98%", "motion": "bends CoF₆ groups"}, {"frequency_cm-1": 304, "symmetry": "Eu (⊥ c)", "relative_intensity": 0, "raman_active": false, "kinetic_energy": "F 96%", "motion": "bends CoF₆ groups"}, {"frequency_cm-1": 322, "symmetry": "A2g", "relative_intensity": null, "raman_active": false, "kinetic_energy": "F 78%, Ca 17%"}, {"frequency_cm-1": 324, "symmetry": "A2u (∥ c)", "relative_intensity": 0, "raman_active": false, "kinetic_energy": "F 79%, Ca 18%"}, {"frequency_cm-1": 342, "symmetry": "Eu (⊥ c)", "relative_intensity": 100, "raman_active": false, "kinetic_energy": "F 61%, Ca 21%, Co 17%"}, {"frequency_cm-1": 342, "symmetry": "A2u (∥ c)", "relative_intensity": 42, "raman_active": false, "kinetic_energy": "F 65%, Co 18%, Ca 16%", "motion": "stretches Co–F antisymmetrically"}, {"frequency_cm-1": 349, "symmetry": "Eg", "relative_intensity": null, "raman_active": true, "kinetic_energy": "F 65%, Ca 20%, Co 15%"}, {"frequency_cm-1": 359, "symmetry": "A1g", "relative_intensity": null, "raman_active": true, "kinetic_energy": "F 100%", "motion": "bends CoF₆ groups"}, {"frequency_cm-1": 368, "symmetry": "A1u", "relative_intensity": null, "raman_active": false, "kinetic_energy": "F 98%", "motion": "bends CoF₆ groups"}, {"frequency_cm-1": 380, "symmetry": "Eu (⊥ c)", "relative_intensity": 0, "raman_active": false, "kinetic_energy": "F 75%"}, {"frequency_cm-1": 383, "symmetry": "Eg", "relative_intensity": null, "raman_active": true, "kinetic_energy": "F 75%"}, {"frequency_cm-1": 433, "symmetry": "A1g", "relative_intensity": null, "raman_active": true, "kinetic_energy": "F 100%", "motion": "stretches Co–F symmetrically"}, {"frequency_cm-1": 438, "symmetry": "A1u", "relative_intensity": null, "raman_active": false, "kinetic_energy": "F 94%", "motion": "stretches Co–F symmetrically"}, {"frequency_cm-1": 458, "symmetry": "A2g", "relative_intensity": null, "raman_active": false, "kinetic_energy": "F 67%, Ca 18%"}]}, "ground_state": {"method": "r²SCAN+U", "program": "dft", "energy_above_hull_meV_per_atom": 75, "magnetic_order": "ferromagnetic", "kind_of_order_is_decided_in_this_method": false}, "notes_on_the_results": {"notes": ["The Born charges, as means over directions and each element's atoms, are 2.46 for Sr, 2.30 for Ca, 2.07 for Co and −1.14 for F. A line's dipole needn't follow from the mean Born charges, since their principal values run from −1.49 to −0.73 for F.", "The remaining notes are on the crystal's structure and ground state.", "The magnetic order is undecided, since the lowest states are too close to rank with confidence."]}, "run_times": {"this_property": ["r²SCAN+U finite-difference Γ-point phonons with their ground state (18 atoms, 48 k-points, spin-polarised): 3.5 min on 16 vCPUs (Intel Xeon).", "r²SCAN+U single point with Berry-phase polarisation (18 atoms, 48 k-points, spin-polarised): 16 s on 4 vCPUs (Intel Xeon).", "r²SCAN+U single point with Berry-phase polarisation, 9 runs (18 atoms, 48 k-points, spin-polarised): 21 to 42 s each on 16 vCPUs (Intel Xeon), summing to 4.6 min.", "HSE06 single point (18 atoms, 12 k-points, spin-polarised): 89 s on 16 vCPUs (Intel Xeon).", "HSE06 DFPT permittivity and Born charges with their ground state (18 atoms, 12 k-points, further k-points of its own for the field's response, spin-polarised): 6.0 min on 16 vCPUs (Intel Xeon).", "Together these used 4.2 vCPU-hours."]}}